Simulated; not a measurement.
{"formula": "Ag3Mn3TiS8", "space_group": "R-3m", "property": "relaxed structure and formation energy", "method": {"name": "r²SCAN", "program": "dft", "known_error": "On magnetic metals in our tests, it missed measured formation enthalpies by 0.08 eV per atom and volumes by 2% on average. Its competing phases and elements may have used any of our builds. Put on one zero, their energies agreed within 0.13 meV per atom in nine of ten, but about one magnetic run in fifty ended in another state."}, "notes": ["A learned potential took the relaxation's first steps, and DFT finished it. No distortion of lower symmetry was looked for, except any that an order of spins or orbitals brings, so the crystal may be unstable against one.", "The hull is built from a list of measured and predicted phases of these elements, in the same method. Most of those were relaxed by a learned potential and then loosely by DFT, which in a few left the potential's cell as it was.", "In our tests the cohesive energies of 22 transition metals missed by 0.4 eV per atom on average, and a compound carries its elements' errors in proportion.", "The states at the Fermi level are averaged over about 0.1 eV.", "A label such as S1 counts that element's sites, in the structure's order.", "Our list of phases has no other structure of this formula, so none was compared.", "Without a U, r²SCAN can turn an insulating sulfide or selenide with moments into a metal, as r²SCAN did GaV₄S₈ in our tests, though most such metals had no gap in HSE06 either.", "r²SCAN can give a metal moments that are too large, or that the real one lacks, and can choose the wrong order."], "structure": {"cell": {"a": 7.093, "c": 19.056}, "sites": [["Ag", "9d", 0.5, 0, 0.5], ["Mn", "9e", 0.5, 0, 0], ["Ti", "3a", 0, 0, 0], ["S", "6c", 0, 0, 0.2575], ["S", "18h", 0.1668, 0.8332, 0.5957]], "relaxed_in": "r²SCAN", "before_relaxation": {"source": "a calculated one from the Alexandria database", "space_group": "R-3m", "cell": {"a": 7.05, "c": 19.37}, "sites": [["Ag", "9d", 0.5, 0, 0.5], ["Mn", "9e", 0.5, 0, 0], ["Ti", "3a", 0, 0, 0], ["S", "6c", 0, 0, 0.259], ["S", "18h", 0.1652, 0.8348, 0.597]]}}, "values": {"formation_energy_eV_per_atom": -0.776, "energy_above_hull_meV_per_atom": 23, "cohesive_energy_eV_per_atom": 3.88, "band_gap_eV": 0.0, "states_at_fermi_level_per_eV_per_atom": 0.22, "unenhanced_sommerfeld_coefficient_mJ_per_K2_per_mol_of_atoms": 0.53, "density_g_per_cm3": 4.76, "volume_Å3_per_atom": 18.45, "magnetic_order": "ferromagnetic", "kind_of_order_is_decided_in_this_method": true, "net_moment_μB_per_formula_unit": 12.0, "dimensions_of_bonding": 3, "is_polar": false, "nearest_neighbours_Å": {"Mn–S": 2.45, "Ti–S": 2.45, "Ag–S": 2.68}, "neighbours": {"Ag": "6 S (2 at 2.68 and 4 at 2.74 Å) [AgS₆ octahedron, angles 81 to 99°]", "Mn": "6 S (4 at 2.45 and 2 at 2.51 Å) [MnS₆ octahedron]", "Ti": "6 S at 2.45 Å [TiS₆ octahedron]", "S1": "3 Mn at 2.51 Å and 3 Ag at 2.68 Å", "S2": "1 Ti at 2.45 Å, 2 Mn at 2.45 Å and 2 Ag at 2.74 Å"}, "shortest_distances_of_other_pairs_Å": {"Ag–Ag": 3.55, "Mn–Mn": 3.55, "Mn–Ti": 3.55, "Ag–Mn": 3.78, "Ag–Ti": 3.78}, "lowest_mixture_of_other_formulas": [{"formula": "AgMn2S4", "space_group": "Fd-3m", "share_of_atoms": 0.467, "formation_energy_eV_per_atom": -0.697, "structure_is_by_analogy": true}, {"formula": "Ag2S", "space_group": "Cmcm", "share_of_atoms": 0.2, "formation_energy_eV_per_atom": -0.125, "structure_is_from": "the Materials Project"}, {"formula": "TiS2", "space_group": "P-3m1", "share_of_atoms": 0.2, "formation_energy_eV_per_atom": -1.498, "structure_is_from": "the Materials Project"}, {"formula": "MnS", "space_group": "F-43m", "share_of_atoms": 0.133, "formation_energy_eV_per_atom": -1.12, "structure_is_from": "the Materials Project"}], "energy_above_that_mixture_meV_per_atom": 23}, "notes_on_the_results": {"notes": ["Through its 6 S, Ag shares edges with 4 Ag, 4 Mn and 2 Ti, and corners with 6 Mn. Through its 6 S, Mn shares edges with 4 Ag, 4 Mn and 2 Ti, and corners with 6 Ag. Through its 6 S, Ti shares edges with 6 Ag and 6 Mn.", "The formation energy is relative to fcc Ag, antiferromagnetic δ-Mn (lower in r²SCAN than its usual form), ω-Ti (lower in r²SCAN than its usual form) and orthorhombic S₈.", "The MnS in the mixture lies 45 meV per atom below its usual form, which is in space group Fm-3m (COD 9008675)."]}, "run_times": {"relaxation_and_ground_state": ["The learned potential PET-OMat, first guess at the structure, which DFT may not use (15 atoms): 13 s on 4 vCPUs (AMD EPYC).", "r²SCAN single point (15 atoms, 50 k-points, spin-polarised): 12 s on 4 vCPUs (AMD EPYC).", "r²SCAN single point, 12 runs (spin-polarised): from 8 s (15 atoms, 200 k-points, light settings) to 46 s (30 atoms, 100 k-points, light settings) on 16 vCPUs (AMD EPYC), summing to 5.0 min.", "r²SCAN relaxation, 2 runs (15 atoms, spin-polarised): 24 s (162 k-points, 6 steps) and 95 s (7×7×7 k-mesh, 9 steps) on 16 vCPUs (AMD EPYC).", "r²SCAN single point with band energies, 2 runs (15 atoms, 7×7×7 k-mesh, spin-polarised): 16 s (bands at 6 k-points) and 27 s (bands at 94 k-points) on 16 vCPUs (AMD EPYC).", "Together these used 2.1 vCPU-hours."]}}